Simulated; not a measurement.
{"material": "amorphous Si₆₅Ge₂₄Zr₁₁ oxide", "family": "silicate glasses and oxynitrides", "design": {"base": "Si", "second": "Zr", "second_percent": 11, "third": "Ge", "third_percent": 24, "fourth": null, "fourth_percent": 0, "nitrogen": 0}, "nominal_atomic_percent": {"Ge": 8.0, "O": 66.67, "Si": 21.67, "Zr": 3.67}, "method": "One cell of this glass, which learned potentials quenched from the melt and DFT then relaxed. One cell's values scatter about the glass's. Springs kept the hot anions from pairing. So fast a quench leaves more disorder than a real glass has, and the composition may really crystallise or unmix. VASP then calculated the cells in r²SCAN+rVV10 at one k-point, without spin. A cell counts as relaxed if no force is over 0.15 eV/Å. A learned potential proposes how the ions follow a strain or a field, and directions in which it slides are pinned. That can leave one cell's modulus a fifth too high. The moduli are Voigt's averages, an upper bound. Neighbours are counted within 1.32 times the cation's usual distance to its three nearest anions, and their means are over the cations. The mean bond length averages each kind of bond's median. The formation energy is from the elements' crystals and molecules, whose runs had their own cutoff and k-meshes, with no correction. The electrons' responses are plain r²SCAN's. The spectrum is of independent electrons on a finer mesh, with the empty bands raised by HSE06's shift. Tauc's line is fitted where α is 30,000 to 200,000 per cm, and no gap is given where it ends well below the cells' lowest transitions. The index is at 633 nm, from ε∞ in a finite field, with that spectrum's dispersion.", "check_against_measurements": {"summary": "Against measurements on dense films and bulk glasses of oxides and oxynitrides, this method's mean error, and its root-mean-square error in a change, were: density 1% low and 5% (45 cases); Young's modulus 18% low and 21% (29 cases); index 1% high and 3% (34 cases); dielectric constant κ 3% low and 37% (76 cases); Tauc gap 13% low and 23% (31 cases, and 1 with no value). Over amorphous materials of all sorts, they were 1% high and 2% for 50 bond lengths, and 1% high and 13% for 53 coordination numbers. No formation energy or thermal conductivity was compared.", "properties": {"density": {"bar": "met", "least_change_taken_as_resolved": "12%"}, "Young's modulus": {"bar": "missed, with an error in a change of 21% (23% among films), against a bar of 11% and 64% for predicting no change", "least_change_taken_as_resolved": "26%"}, "refractive index": {"bar": "missed, with an error in a change of 4.1% among films, against a bar of 3.5% and 19% for predicting no change", "least_change_taken_as_resolved": "7%"}, "dielectric constant κ": {"bar": "missed, with an error in a change of 37% (45% among films), against a bar of 15% and 90% for predicting no change", "least_change_taken_as_resolved": "57%"}, "Tauc gap": {"bar": "missed, with an error in a change of 23%, against a bar of 9% and 39% for predicting no change", "least_change_taken_as_resolved": "26%"}, "mean bond length": {"bar": "missed, with an error in a change of 2.7% among films, against a bar of 2% and 22% for predicting no change", "least_change_taken_as_resolved": "4%"}, "mean coordination number": {"bar": "missed, with an error in a change of 13% (15% among films), against a bar of 10% and 69% for predicting no change", "least_change_taken_as_resolved": "17%"}}}, "atoms_in_the_cell": {"Ge": 8, "O": 68, "Si": 22, "Zr": 4}, "density_g_per_cm3": 2.681, "youngs_modulus_gpa": 61.613, "mean_coordination": 4.206, "mean_bond_length_angstrom": 1.713, "formation_energy_ev_per_atom": -2.746, "static_dielectric_constant": 4.963, "refractive_index": 1.53, "tauc_gap_ev": 6.147, "bulk_modulus_gpa": 38.166, "shear_modulus_gpa": 25.027, "electronic_dielectric_constant": 2.305, "hse06_gap_between_levels_at_gamma_ev": 5.812, "failures": [], "structure_from_the_learned_potential": {"cubic_cell_side_angstrom": 11.825, "positions_angstrom": {"Ge": [[9.146, 2.223, 7.463], [5.875, 4.951, 2.338], [5.869, 11.295, 9.695], [1.781, 5.512, 8.805], [11.761, 9.838, 7.297], [0.903, 0.992, 7.736], [3.488, 0.309, 6.282], [11.08, 4.983, 6.81]], "O": [[1.606, 7.897, 3.752], [5.827, 9.718, 8.886], [6.353, 9.1, 6.331], [6.981, 0.971, 5.035], [2.254, 9.246, 0.843], [4.852, 11.145, 6.844], [1.281, 0.674, 2.903], [0.457, 10.23, 4.046], [7.062, 2.582, 2.776], [6.008, 4.228, 0.763], [1.64, 5.209, 10.474], [4.73, 9.044, 1.846], [4.699, 3.912, 3.359], [1.485, 10.885, 10.353], [7.521, 5.034, 2.939], [11.712, 2.216, 4.566], [3.94, 8.697, 7.327], [4.957, 3.821, 10.172], [0.431, 1.335, 9.405], [4.247, 0.024, 9.817], [10.499, 2.034, 11.332], [9.675, 1.537, 8.962], [3.474, 4.161, 0.523], [6.554, 8.695, 3.709], [10.202, 6.436, 6.502], [8.438, 7.915, 5.318], [9.546, 0.691, 3.947], [11.701, 8.722, 2.02], [3.164, 4.611, 8.224], [6.8, 0.425, 8.591], [9.042, 3.544, 1.202], [7.551, 2.868, 7.355], [3.92, 11.265, 0.613], [11.61, 4.095, 0.688], [9.424, 3.308, 3.78], [10.735, 11.347, 10.523], [6.391, 11.426, 11.375], [4.555, 1.437, 5.478], [1.979, 1.527, 0.534], [9.083, 0.742, 6.492], [4.163, 7.789, 4.173], [5.933, 0.202, 2.112], [0.351, 4.655, 5.484], [0.973, 2.491, 6.892], [2.955, 10.495, 3.024], [2.784, 2.473, 9.736], [1.427, 9.121, 6.727], [2.084, 7.213, 8.514], [10.366, 9.148, 6.552], [8.153, 10.497, 4.929], [2.458, 3.251, 4.893], [1.979, 3.386, 2.433], [11.712, 11.577, 7.055], [2.565, 6.867, 5.98], [10.145, 3.523, 6.902], [1.274, 6.824, 0.874], [2.227, 11.64, 5.237], [3.686, 1.556, 2.736], [2.569, 0.463, 7.775], [0.16, 5.146, 8.268], [4.727, 2.54, 7.891], [10.899, 7.892, 4.363], [10.895, 1.948, 2.076], [11.556, 9.416, 8.944], [4.939, 1.837, 0.149], [2.743, 5.586, 3.616], [0.02, 8.921, 11.362], [5.422, 6.612, 2.257]], "Si": [[0.875, 8.376, 0.79], [0.219, 8.687, 3.577], [10.425, 2.02, 3.614], [7.361, 9.084, 5.065], [8.293, 3.618, 2.647], [0.05, 10.165, 10.338], [1.715, 11.215, 3.771], [9.996, 7.822, 5.697], [8.462, 0.258, 5.07], [2.765, 7.014, 4.387], [3.03, 4.0, 3.57], [4.807, 3.495, 11.754], [3.9, 3.362, 9.001], [3.461, 9.998, 1.568], [2.22, 1.735, 2.093], [0.91, 3.132, 5.409], [2.504, 7.983, 7.168], [10.744, 1.085, 10.074], [10.52, 2.939, 0.836], [5.255, 8.04, 3.002], [5.246, 9.622, 7.372], [5.362, 0.304, 0.612]], "Zr": [[5.553, 1.564, 3.51], [1.579, 4.906, 0.521], [6.16, 1.509, 7.076], [2.596, 0.695, 10.616]]}}, "structure_relaxed_by_dft": {"cubic_cell_side_angstrom": 11.799, "positions_angstrom": {"Ge": [[9.115, 2.213, 7.454], [5.871, 4.938, 2.321], [5.875, 11.265, 9.676], [1.796, 5.506, 8.784], [11.715, 9.826, 7.261], [0.892, 0.999, 7.733], [3.478, 0.337, 6.293], [11.06, 4.968, 6.804]], "O": [[1.609, 7.885, 3.724], [5.82, 9.691, 8.862], [6.331, 9.09, 6.297], [6.97, 0.959, 5.008], [2.228, 9.24, 0.848], [4.854, 11.146, 6.839], [1.267, 0.67, 2.892], [0.451, 10.206, 4.06], [7.054, 2.574, 2.768], [6.022, 4.215, 0.746], [1.685, 5.204, 10.458], [4.715, 9.035, 1.826], [4.698, 3.902, 3.345], [1.481, 10.853, 10.311], [7.507, 5.029, 2.952], [11.702, 2.197, 4.586], [3.916, 8.704, 7.288], [4.942, 3.803, 10.138], [0.414, 1.339, 9.4], [4.252, 0.025, 9.789], [10.451, 2.01, 11.328], [9.633, 1.525, 8.955], [3.489, 4.137, 0.556], [6.542, 8.684, 3.676], [10.174, 6.42, 6.507], [8.406, 7.874, 5.294], [9.545, 0.683, 3.946], [11.659, 8.712, 2.019], [3.171, 4.601, 8.186], [6.81, 0.43, 8.579], [9.034, 3.556, 1.219], [7.524, 2.873, 7.328], [3.892, 11.254, 0.61], [11.595, 4.085, 0.659], [9.412, 3.3, 3.799], [10.699, 11.306, 10.497], [6.38, 11.387, 11.363], [4.548, 1.443, 5.453], [1.95, 1.537, 0.518], [9.04, 0.725, 6.491], [4.161, 7.77, 4.15], [5.905, 0.193, 2.124], [0.36, 4.652, 5.473], [1.004, 2.505, 6.901], [2.948, 10.478, 3.034], [2.763, 2.46, 9.703], [1.402, 9.098, 6.685], [2.09, 7.211, 8.498], [10.314, 9.139, 6.524], [8.145, 10.46, 4.906], [2.47, 3.24, 4.883], [1.947, 3.383, 2.432], [11.663, 11.571, 7.036], [2.555, 6.847, 5.961], [10.14, 3.494, 6.894], [1.274, 6.808, 0.889], [2.215, 11.651, 5.239], [3.669, 1.576, 2.714], [2.549, 0.433, 7.785], [0.171, 5.138, 8.261], [4.698, 2.492, 7.861], [10.883, 7.853, 4.366], [10.894, 1.967, 2.088], [11.529, 9.385, 8.905], [4.934, 1.829, 0.143], [2.741, 5.571, 3.592], [0.009, 8.89, 11.33], [5.412, 6.599, 2.222]], "Si": [[0.859, 8.357, 0.792], [0.213, 8.666, 3.576], [10.419, 2.016, 3.625], [7.343, 9.054, 5.038], [8.283, 3.616, 2.662], [0.045, 10.13, 10.302], [1.704, 11.199, 3.779], [9.961, 7.796, 5.687], [8.45, 0.242, 5.055], [2.761, 6.998, 4.367], [3.03, 3.986, 3.553], [4.813, 3.482, 11.722], [3.886, 3.341, 8.966], [3.44, 9.985, 1.569], [2.196, 1.738, 2.078], [0.927, 3.13, 5.412], [2.49, 7.974, 7.14], [10.703, 1.074, 10.064], [10.5, 2.936, 0.839], [5.247, 8.025, 2.974], [5.235, 9.609, 7.35], [5.348, 0.299, 0.617]], "Zr": [[5.534, 1.57, 3.505], [1.591, 4.89, 0.532], [6.158, 1.487, 7.045], [2.595, 0.683, 10.591]]}}, "run_times": ["melt and quench on the learned potential PET-MAD-S 1.6 (with VASP's single points, to correct its pressure), 6 runs (99 to 102 atoms): 7,019 to 9,919 s each on 4 vCPUs (AMD EPYC).", "r²SCAN+rVV10 relaxation in VASP, 6 runs (99 to 102 atoms): 550 to 1,541 s each on 16 vCPUs (AMD EPYC, Intel Xeon).", "r²SCAN response to a field in VASP, 4 runs (99 to 102 atoms): 1,474 to 3,152 s each on 16 vCPUs (AMD EPYC).", "r²SCAN+rVV10 force constants in VASP, 4 runs (99 to 102 atoms): 1,177 to 1,737 s each on 16 vCPUs (AMD EPYC).", "r²SCAN+rVV10 elastic constants in VASP, 6 runs (99 to 102 atoms): 1,809 to 3,466 s each on 16 vCPUs (AMD EPYC).", "HSE06 levels in VASP, 4 runs (99 to 102 atoms): 180 to 354 s each on 16 vCPUs (AMD EPYC).", "r²SCAN optical spectrum in VASP, 4 runs (99 to 102 atoms): 574 to 1,047 s each on 16 vCPUs (AMD EPYC, Intel Xeon).", "r²SCAN response to a field in VASP (again, by damped steps, as the Born charges had missed their sum rule) (99 atoms): 2,205 s on 16 vCPUs (AMD EPYC)."]}